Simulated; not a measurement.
{"formula": "Sc5ZrIn6", "space_group": "Immm", "property": "surface energy and work function", "of": {"face": "(1 0 0)", "termination": "Sc5ZrIn6, with Sc5ZrIn6 at 2.25 Å beneath it as cut"}, "method": {"name": "r²SCAN on a slab", "program": "dft", "known_error": "In our r²SCAN tests on four faces of Fe and Ni, work functions were 0.25 to 1.0 eV too low, and Fe's mean surface energy matched measurement; other magnets' are untested."}, "notes": ["The slab was started in the crystal's magnetic order, and no other was tried at the face.", "The surface stress is rough: in our test on one face of a metal, it went from 0.8 to 1.9 N/m with the mesh and the thickness.", "The moments are sizes, for each element's outermost atoms, however deep those lie. Each is within a sphere whose radius is about 0.4 of its atom's shortest bond, so a change in that bond at the face changes the value by that alone.", "The cut breaks 16.9 Sc–In (3.13 to 3.15 Å), 10.1 In–In (3.18 Å), 6.7 Sc–Sc (3.18 to 3.19 Å), 3.4 Sc–Zr (3.17 Å) and 3.4 Zr–In (3.16 Å) bonds per nm², for the two new faces together.", "The slab is bare and stoichiometric. A learned potential (PET-OMat) chose its cut and starting positions, from which r²SCAN relaxed it. A reconstruction may have been missed, and no other thickness was tried.", "The remaining notes are on the crystal's structure and ground state.", "r²SCAN can give a metal moments that are too large, or that the real one lacks, and can choose the wrong order."], "caution": "The crystal's structure or ground state is in some doubt; see the notes after the results.", "structure": {"cell": {"a": 4.497, "b": 8.79, "c": 13.487}, "sites": [["Sc", "2a", 0, 0, 0], ["Sc", "4i", 0, 0, 0.3346], ["Sc", "4j", 0.5, 0, 0.1677], ["Zr", "2d", 0.5, 0, 0.5], ["In", "4h", 0, 0.2521, 0.5], ["In", "8l", 0, 0.249, 0.1668]], "relaxed_in": "r²SCAN", "starting_structure": "a calculated one from the Alexandria database", "slab": {"atoms": 72, "thickness_A": 13.5, "surface_cell": {"a": 8.79, "b": 13.49, "gamma": 90.0}}}, "values": {"surface_energy_J_per_m2": 1.11, "work_function_eV": 3.84, "tensile_surface_stress_averaged_over_directions_N_per_m": 2.1, "outer_atoms_move_out_from_slab_middle_A": {"Sc": 0.04, "In": 0.04, "Zr": -0.07}, "moment_within_spheres_of_topmost_atoms_μB": {"Sc": 0.12, "Zr": 0.67}, "their_moment_within_spheres_in_the_crystal_μB": {"Sc": 0.42, "Zr": 0.66}}, "ground_state": {"method": "r²SCAN", "program": "dft", "energy_above_hull_meV_per_atom": 6, "magnetic_order": "antiferromagnetic", "kind_of_order_is_decided_in_this_method": false}, "notes_on_the_results": {"notes": ["The remaining notes are on the crystal's structure and ground state.", "The magnetic order is undecided, since the lowest states are too close to rank with confidence."]}, "run_times": {"this_property": ["The learned potential PET-OMat, first guess at the structure, which DFT may not use (24 atoms): 9 s on 4 vCPUs (AMD EPYC).", "The learned potential PET-OMat, screening and relaxations of candidate slabs, 3 runs (at most 96 atoms): from 41 s (1 face) to 4.0 min (15 faces) on 16 vCPUs (AMD EPYC), summing to 5.4 min.", "r²SCAN relaxation in a fixed cell, 3 runs (spin-polarised, cell with vacuum): from 2.0 min (24 atoms, 45 k-points, 4 steps) to 3.8 min (72 atoms, 15 k-points, 5 steps) on 16 vCPUs, summing to 9.1 min.", "r²SCAN single point, 6 runs (spin-polarised): from 70 s (24 atoms, 91 k-points, cell with vacuum) to 12 min (96 atoms, 20 k-points, cell with vacuum) on 16 vCPUs, summing to 30 min.", "Together these used 12 vCPU-hours.", "These runs were for 3 cuts of its faces together."]}}